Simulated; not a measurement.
{"what": "Modifying a surface, as before an etch: added Cl, on bare Ag(100)", "coverage": "16 Cl atoms in the cell, which is 12.0 per nm², or 1 for each (1×1) cell of the unreconstructed face", "series": "The coverage changes, through 1, 4, 8, 12, 16 and 24 in the cell.", "method": "Plane-wave PAW DFT in our DFT code, with a smooth cutoff centred on 570 eV, a Γ-centred 3×3 mesh, a dipole correction, and Gaussian smearing of 0.2 eV, extrapolated to zero. Slabs and gases were relaxed in r²SCAN+rVV10. RPBE and rev-vdW-DF2 are single points on the r²SCAN+rVV10 structures and lattice, and of those only rev-vdW-DF2 has dispersion. The cell keeps the untreated lattice, so a modified layer can be strained. Energies have no zero-point, thermal or spin–orbit terms, and none is a barrier. Each slab's energy had a search for lower electronic states, spin-polarised ones included. Each gas is the lowest of a few shapes, in each functional's own lowest spin, which needn't be the measured ground state.", "starting_surface": "Ag₈₀, over 132.9 Å². The slab was cut from the bulk crystal, with 5 atomic layers. The lowest 2 are held at the bulk's places.", "search": "Basin hopping with short anneals, on the learned potentials PET-MAD-XS and PET-MAD-S (1.6), which have no spin, tried 35,127 structures, with the added atoms on the surface, in its bonds and beneath it. From the lowest, 400 more were tried on another learned potential. The lowest structures on like materials, at a lower coverage (repeated at other sites) and with other added elements were also tried here, first on a learned potential. The surface's own atoms could move, but none was added or lost. A structure didn't count if a molecule had come off, if two like added atoms had bonded, if one lay among the held atoms, or if it stood over 6 Å above the starting top. DFT calculated 20 of them and relaxed 13, with PET-MAD-S choosing the optimiser's steps. DFT ranked them without spin, apart from the few that had a search for lower states. The lowest in this cell needn't be the real surface's form, nor one that it can reach.", "known_errors": "This kind's check against measurements passed for structures, and missed for energies and levels. In r²SCAN+rVV10, 25 bond lengths of adatoms on metals, Si and Ge were off by a mean 1.3% (0.03 Å), and the commonest site was right in all 30 layers, though for I on Ni(100) the lowest structure was a rebuilt one, and not the measured overlayer. It overbound H, O, Cl and I on metals by a mean 12% of the bond to the free atom (0.41 eV in 14 cases, against a mark of 8%), and by 28% in the four with a halogen. On those 14, rev-vdW-DF2 erred by 12% and RPBE by 5%. They take the lowest calculated coverage, which can be below the measured one. In r²SCAN+rVV10, eight changes of a work function, ionisation energy or electron affinity were off by a mean 38% (0.51 eV, against a mark of 25%), and 11 of 12 measured signs were right. The largest error was 87% (2.6 eV), for O on diamond, where the search found a rebuilt layer that the real surface needn't have. Against nine measured enthalpies of reactions among main-group gases, the bare electronic energies were off by a mean 2% (0.16 eV) in r²SCAN+rVV10, 8% in RPBE, 5% in rev-vdW-DF2 and 2% in HSE06. Against four of tungsten's fluorides, which also lack spin–orbit coupling, r²SCAN+rVV10 overbound by a mean 7% (0.9 eV). Removal energies haven't been checked against measurements, and aren't etch rates. They can jump by several eV between coverages, with how well the hole heals. Of about 1,600 whose remaining atoms another calculation also reached, a fifth were over 10% lower with the rest in its lowest known form. RPBE's removal energies can be far below the others'. In one test each on Si, TiN and HfO₂, relaxing the slabs in RPBE at its own volume raised them by 1, 5 and 19% (up to 0.65 eV), which closed under a fifth of that difference. A second search, twice as hard and from another seed, ended over 0.05 eV a cell above or below the first in 3 of 78 plain overlayers, and in 33 of 76 rebuilt layers. Those 33 differed by a median 3% of the mean reaction energy (0.04 eV), and four by over 10%. On the same structures and one k-point, VASP differed from our DFT code by a mean 0.7% in both 173 reaction energies (0.01 eV) and 100 removal energies (0.03 eV). Lower structures can still have been missed. A rebuilt layer's shift of levels depends on the structure that its search ended in, which all the methods share. In 76 such layers a second search moved it by a mean 22% (0.24 eV) in r²SCAN+rVV10, and by up to 2 eV, with a change of sign. It moved 78 plain overlayers' shifts by a mean 4%, and seven of those by 0.05 to 0.5 eV.", "lowest_structure_in_r²SCAN+rVV10": "Back bonds broken in the cell: 50. Added atoms that lie beneath a neighbour: 7. Atoms other than H, N, O, S and halogens that lie over 1.2 Å from the starting places that they best match: 9 Ag (up to 4.9 Å; 9 lifted by over 1.5 Å, and at most 2.9). With so many moved, another matching of the atoms could give far fewer broken and new bonds. New bonds among the surface's own atoms: 7 Ag–Ag.", "reaction_energies_eV (negative is downhill)": [{"reaction": "1/2 Cl₂(g) → Cl(surface)", "mean_from_the_starting_surface": {"r²SCAN+rVV10": -1.66, "RPBE": -0.99, "rev-vdW-DF2": -1.35}, "methods_on_its_sign": "they agree", "mean_from_12_to_16_in_the_cell": {"r²SCAN+rVV10": -1.36, "RPBE": -0.8, "rev-vdW-DF2": -1.06}}, {"reaction": "Cl(g) → Cl(surface)", "mean_from_the_starting_surface": {"r²SCAN+rVV10": -2.97, "RPBE": -2.28, "rev-vdW-DF2": -2.77}, "methods_on_its_sign": "they agree"}, {"reaction": "HCl(g) → Cl(surface) + 1/2 H₂(g)", "mean_from_the_starting_surface": {"r²SCAN+rVV10": -0.7, "RPBE": -0.08, "rev-vdW-DF2": -0.49}, "methods_on_its_sign": "they agree"}], "taking_off_an_atom": {"about": "The energy to take one atom of the surface into the gas, alone or with ligands from within 5 Å. PET-MAD-S ranked up to 12 unlike atoms that have enough within that reach, mostly with only their own and the nearest others, and DFT relaxed what the easiest of those left behind. That had no further search, so each value is an upper bound on its reaction's energy in this cell. A lone atom was taken from a modified site. Bonds and moves are net changes, since a like atom can drop into the hole. Only these products were tried.", "from_this_surface": [{"leaves_as": "Ag(g)", "its_unpaired_electrons_in_r²SCAN+rVV10": 1, "energy_eV": {"r²SCAN+rVV10": 3.08, "RPBE": 1.9, "rev-vdW-DF2": 2.61}, "methods_on_the_sign": "they agree", "bonds_cut": {"Ag–Ag": 3, "Ag–Cl": 4}, "net_bonds_gained_by_the_rest": {"Ag–Ag": -1, "Ag–Cl": 2}, "atoms_tried": 11, "largest_move_of_the_rest_Å": 1.25}, {"leaves_as": "AgCl(g)", "its_unpaired_electrons_in_r²SCAN+rVV10": 0, "energy_eV": {"r²SCAN+rVV10": 2.78, "RPBE": 0.88, "rev-vdW-DF2": 2.17}, "methods_on_the_sign": "they agree", "bonds_cut": {"Ag–Ag": 3, "Ag–Cl": 6}, "its_ligands": "It had 1 of its 1 ligand already.", "atoms_tried": 11, "largest_move_of_the_rest_Å": 1.47}], "from_the_starting_surface": [{"leaves_as": "Ag(g)", "its_unpaired_electrons_in_r²SCAN+rVV10": 1, "energy_eV": {"r²SCAN+rVV10": 3.69, "RPBE": 2.36, "rev-vdW-DF2": 3.23}, "methods_on_the_sign": "they agree", "bonds_cut": {"Ag–Ag": 8}, "atoms_tried": 1, "largest_move_of_the_rest_Å": 0.04}]}, "the_modified_layer": {"about": "All in r²SCAN+rVV10, as means over each group. For the surface's own atoms, two numbers are the values before and after the modification. Bonds are judged by distance. A back bond joins two of the starting surface's atoms, other than H and terminal groups, and counts as broken once it's 25% longer or another atom has gone into it. ICOHP (more negative for a stronger covalent bond, and not a bond energy) and the bond order ICOBI come from our DFT code's own, still provisional projection, and compare only between bonds of the same elements. Bader's charges are left out where their basins are in doubt. Löwdin's depend on the projection, and show only trends.", "added_atoms": [{"atoms": "6 Cl, bonded to 4 Ag", "height_over_those_Å": 1.17, "Bader_charge_e": -0.55, "Löwdin_charge_e": -0.51, "Cl–Ag": {"length_Å": 2.667, "range_Å": [2.44, 2.9], "ICOHP_eV": -0.94, "ICOBI": 0.16}}, {"atoms": "4 Cl, bonded to 5 Ag, with at least one of those over 0.6 Å above it", "height_over_those_Å": 0.09, "Bader_charge_e": -0.58, "Löwdin_charge_e": -0.56, "Cl–Ag": {"length_Å": 2.78, "range_Å": [2.66, 2.94], "ICOHP_eV": -0.6, "ICOBI": 0.09}}, {"atoms": "3 Cl, bonded to 3 Ag", "height_over_those_Å": 1.33, "Bader_charge_e": -0.56, "Löwdin_charge_e": -0.53, "Cl–Ag": {"length_Å": 2.608, "range_Å": [2.52, 2.7], "ICOHP_eV": -1.06, "ICOBI": 0.18}}, {"atoms": "1 Cl, bonded to 7 Ag, with at least one of those over 0.6 Å above it", "height_over_those_Å": 0.46, "Bader_charge_e": -0.57, "Löwdin_charge_e": -0.54, "Cl–Ag": {"length_Å": 2.847, "range_Å": [2.76, 2.92], "ICOHP_eV": -0.47, "ICOBI": 0.07}}, {"atoms": "1 Cl, bonded to 8 Ag, with at least one of those over 0.6 Å above it", "height_over_those_Å": 0.89, "Bader_charge_e": -0.57, "Löwdin_charge_e": -0.55, "Cl–Ag": {"length_Å": 2.898, "range_Å": [2.68, 3.07], "ICOHP_eV": -0.4, "ICOBI": 0.06}}, {"atoms": "1 Cl, bonded to 6 Ag, with at least one of those over 0.6 Å above it", "height_over_those_Å": 0.81, "Bader_charge_e": -0.57, "Löwdin_charge_e": -0.55, "Cl–Ag": {"length_Å": 2.806, "range_Å": [2.65, 2.9], "ICOHP_eV": -0.52, "ICOBI": 0.08}}], "lowest_and_highest_added_atom_over_the_starting_top_Å": [-0.06, 3.65], "mean_distance_to_the_nearest_like_added_atom_Å": {"Cl": 3.58}, "the_surface's_atoms": [{"atoms": "9 Ag, bonded to 1 Cl of the added atoms", "rise_Å": -0.01, "Bader_charge_e": [0.02, 0.11], "change_of_Löwdin_charge_e": 0.07, "back_bonds_an_atom": {"before": 11.6, "kept": 10.0, "broken": 1.6, "new": {"Ag": 0.2}}, "kept_back_bonds": {"to": "Ag", "length_Å": [2.878, 2.889], "ICOHP_eV": [-0.6, -0.6], "ICOBI": [0.086, 0.09]}}, {"atoms": "9 Ag, bonded to 2 Cl of the added atoms", "rise_Å": 0.0, "Bader_charge_e": [0.01, 0.2], "change_of_Löwdin_charge_e": 0.17, "back_bonds_an_atom": {"before": 10.7, "kept": 8.0, "broken": 2.7, "new": {"Ag": 0.3}}, "kept_back_bonds": {"to": "Ag", "length_Å": [2.879, 2.88], "ICOHP_eV": [-0.62, -0.61], "ICOBI": [0.09, 0.096]}}, {"atoms": "2 Ag, bonded to 3 Cl of the added atoms", "rise_Å": 0.07, "Bader_charge_e": [-0.02, 0.28], "change_of_Löwdin_charge_e": 0.28, "back_bonds_an_atom": {"before": 8.0, "kept": 6.5, "broken": 1.5, "new": {"Ag": 0.5}}, "kept_back_bonds": {"to": "Ag", "length_Å": [2.868, 2.897], "ICOHP_eV": [-0.63, -0.61], "ICOBI": [0.1, 0.102]}}, {"atoms": "4 lifted Ag, bonded to 3 Cl of the added atoms", "rise_Å": 2.48, "Bader_charge_e": [-0.02, 0.51], "change_of_Löwdin_charge_e": 0.5, "back_bonds_an_atom": {"before": 8.0, "kept": 1.8, "broken": 6.2, "new": {"Ag": 1.8}}, "kept_back_bonds": {"to": "Ag", "length_Å": [2.882, 2.987], "ICOHP_eV": [-0.77, -0.41], "ICOBI": [0.125, 0.064]}}, {"atoms": "1 Ag, bonded to 4 Cl of the added atoms", "rise_Å": 0.16, "Bader_charge_e": [-0.02, 0.43], "change_of_Löwdin_charge_e": 0.43, "back_bonds_an_atom": {"before": 8.0, "kept": 6.0, "broken": 2.0}, "kept_back_bonds": {"to": "Ag", "length_Å": [2.866, 2.956], "ICOHP_eV": [-0.61, -0.5], "ICOBI": [0.098, 0.082]}}, {"atoms": "1 lifted Ag, bonded to 4 Cl of the added atoms", "rise_Å": 2.57, "Bader_charge_e": [-0.02, 0.54], "change_of_Löwdin_charge_e": 0.53, "back_bonds_an_atom": {"before": 8.0, "kept": 3.0, "broken": 5.0}, "kept_back_bonds": {"to": "Ag", "length_Å": [2.882, 2.909], "ICOHP_eV": [-0.77, -0.45], "ICOBI": [0.125, 0.069]}}, {"atoms": "3 lifted Ag, bonded to 5 Cl of the added atoms", "rise_Å": 2.09, "Bader_charge_e": [-0.02, 0.61], "change_of_Löwdin_charge_e": 0.55, "back_bonds_an_atom": {"before": 8.0, "kept": 1.0, "broken": 7.0, "new": {"Ag": 0.3}}, "kept_back_bonds": {"to": "Ag", "length_Å": [2.882, 3.128], "ICOHP_eV": [-0.77, -0.3], "ICOBI": [0.125, 0.045]}}, {"atoms": "1 lifted Ag, bonded to 6 Cl of the added atoms", "rise_Å": 1.96, "Bader_charge_e": [-0.02, 0.61], "change_of_Löwdin_charge_e": 0.55, "back_bonds_an_atom": {"before": 8.0, "kept": 2.0, "broken": 6.0}, "kept_back_bonds": {"to": "Ag", "length_Å": [2.884, 3.139], "ICOHP_eV": [-0.77, -0.23], "ICOBI": [0.125, 0.031]}}], "broken_back_bonds_in_the_cell": 50}, "levels_eV": {"work_function_before_and_after": {"r²SCAN+rVV10": [4.28, 5.68], "RPBE": [4.05, 5.42], "rev-vdW-DF2": [4.53, 5.77]}, "its_change": {"r²SCAN+rVV10": 1.41, "RPBE": 1.37, "rev-vdW-DF2": 1.24}}, "other_structures": {"others_that_r²SCAN+rVV10_relaxed_to_within_0.01_to_0.2_eV_a_cell": 3, "some_with_other_sites_or_bonds (which needn't be the next lowest)": [{"r²SCAN+rVV10_energy_above_this_one_eV_a_cell": 0.11, "added_atoms": "4 Cl bonded to 3 Ag; 4 Cl bonded to 4 Ag; 4 Cl bonded to 5 Ag, with at least one of those over 0.6 Å above it; 2 Cl bonded to 6 Ag, with at least one of those over 0.6 Å above it; 1 Cl bonded to 5 Ag; 1 Cl bonded to 7 Ag, with at least one of those over 0.6 Å above it. Broken bonds of the surface's own: 51. New ones: 6."}]}, "structure": {"about": "Relaxed in r²SCAN+rVV10, in Cartesian Å, and without its 48 deepest atoms.", "cell": [[11.53, 0.0, 0.0], [0.0, 11.53, 0.0], [0.0, 0.0, 28.0]], "added": ["Cl 2.53 11.09 13.78", "Cl 2.54 3.33 13.76", "Cl 3.20 7.21 13.37", "Cl 10.38 1.44 13.12", "Cl 6.97 5.03 12.92", "Cl 6.96 9.39 12.92", "Cl 6.58 1.45 12.88", "Cl 10.60 8.99 12.27", "Cl 10.61 5.43 12.27", "Cl 1.33 11.04 10.35", "Cl 1.33 3.37 10.34", "Cl 4.45 5.10 10.28", "Cl 7.36 7.21 10.28", "Cl 4.45 9.31 10.27", "Cl 4.33 1.44 10.07", "Cl 1.55 7.21 10.06"], "others": ["Ag 4.65 4.28 13.01", "Ag 4.62 10.09 13.00", "Ag 4.04 1.42 12.70", "Ag 1.71 9.02 12.23", "Ag 1.72 5.39 12.23", "Ag 8.66 11.27 12.20", "Ag 8.67 3.15 12.20", "Ag 1.24 1.44 12.17", "Ag 5.38 7.20 12.09", "Ag 10.17 7.21 10.28", "Ag 7.22 1.44 10.26", "Ag 10.04 1.44 10.24", "Ag 7.17 10.06 10.20", "Ag 7.17 4.36 10.20", "Ag 10.08 10.11 10.08", "Ag 10.08 4.30 10.08", "Ag 8.62 2.88 8.19", "Ag 8.62 0.00 8.19", "Ag 2.87 11.52 8.16", "Ag 2.87 2.90 8.16", "Ag 2.90 5.75 8.14", "Ag 2.89 8.66 8.13", "Ag 5.80 11.52 8.12", "Ag 5.80 2.90 8.12", "Ag 8.68 8.65 8.10", "Ag 8.68 5.76 8.10", "Ag 11.51 8.65 8.09", "Ag 11.51 5.77 8.09", "Ag 11.48 0.03 8.09", "Ag 11.48 2.86 8.09", "Ag 5.80 5.77 8.06", "Ag 5.80 8.64 8.06"]}, "run_times": ["r²SCAN+rVV10 relaxation of the starting surface in our DFT code, with other functionals' single points (80 atoms): 1,541 s on 16 vCPUs (AMD EPYC).", "r²SCAN+rVV10 relaxations of a gas in our DFT code, with other functionals' single points, 6 runs (1 to 2 atoms): 29 to 343 s each on 8 vCPUs (AMD EPYC).", "relaxations with the treatment undone, on the learned potential PET-MAD-S (1.6): 39 s on 32 vCPUs (AMD EPYC).", "r²SCAN+rVV10 relaxations of the surfaces that products leave behind, in our DFT code, with other functionals' single points, 2 runs (79 to 95 atoms): 731 to 4,784 s each on 32 vCPUs (AMD EPYC).", "basin hopping on the learned potentials PET-MAD-XS and PET-MAD-S (1.6), 2 runs (96 atoms): 2,572 to 2,587 s each on 16 vCPUs (AMD EPYC, Intel Xeon).", "random changes to structures, with no calculation, 2 runs: 6 s each on 4 vCPUs (AMD EPYC, Intel Xeon).", "relaxations with a learned potential, and not DFT, 8 runs (96 atoms): 1 to 47 s each on one shared H100.", "r²SCAN+rVV10 relaxations of a coverage's candidates in our DFT code, with other functionals' single points (96 atoms): 4,626 s on 32 vCPUs (AMD EPYC)."]}